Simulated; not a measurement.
{"formula": "K2NdPmS4", "space_group": "P2/m", "property": "effective masses", "method": {"name": "r²SCAN+rVV10 without spin–orbit coupling or phonons, as the bare bands' conductivity masses, averaged over each edge's carriers at 300 K", "program": "Our DFT code and BoltzTraP2 26.3.1", "known_error": "We have no test with 4f electrons in the core, and in our tests against HSE06 with spin–orbit coupling, r²SCAN's mean masses were 8% off for the electrons of 12 semiconductors and 13% off for the holes of nine, which were mostly too light."}, "notes": ["A carrier's mass is the harmonic mean over directions.", "The distance to the next band is the least at one k-point, among the states within 0.1 eV of the edge.", "Real 4f levels, which are left out, can lie within the gap, and then take the place of a band edge.", "Spin–orbit coupling splits a degenerate valence top, and can make the holes' density-of-states mass lighter.", "Coordinates of k are in the reciprocal axes of the conventional cell.", "The remaining notes are on the crystal's structure and ground state.", "Nd and Pm are calculated as trivalent, with their 4f electrons held in the core, so those moments and levels are left out. Their PAW files are pslibrary's, regenerated with an added f projector that was set by agreement with VASP.", "The gap in r²SCAN+rVV10 is usually too narrow, but the 4f levels that are left out, above all Pr's and Tb's, can really lie inside a wide gap, and make the real one narrower still."], "structure": {"cell": {"a": 7.196, "b": 4.154, "c": 7.67, "beta": 108.23}, "sites": [["K", "1a", 0, 0, 0], ["K", "1e", 0.5, 0.5, 0], ["Nd", "1f", 0, 0.5, 0.5], ["Pm", "1g", 0.5, 0, 0.5], ["S", "2m", 0.2385, 0, 0.7107], ["S", "2n", 0.2649, 0.5, 0.2901]], "relaxed_in": "r²SCAN+rVV10", "starting_structure": "a calculated one from the Alexandria database"}, "values": {"electron_mass_mₑ": 0.58, "electron_masses_by_direction_mₑ": {"at 4° from the normal to the ab plane": 0.74, "across that direction": 0.52}, "electron_density_of_states_mass_mₑ": 1.2, "effective_density_of_conduction_states_at_300_K_per_cm3": 3.3e+19, "conduction_bottom_at": "zone-boundary point k = (0.5, 0.5, −0.5)", "distance_to_the_next_conduction_band_eV": 0.01, "hole_mass_mₑ": 0.92, "hole_masses_by_direction_mₑ": {"along b": 0.67, "along a": 0.68, "normal to the ab plane": 3.2}, "hole_density_of_states_mass_mₑ": 1.7, "effective_density_of_valence_states_at_300_K_per_cm3": 5.6e+19, "valence_top_at": "Γ", "distance_to_the_next_valence_band_eV": 0.0}, "ground_state": {"method": "r²SCAN+rVV10", "program": "our DFT code", "energy_above_hull_meV_per_atom": 0, "magnetic_order_without_4f_moments": "none"}, "notes_on_the_results": {"notes": ["The conduction band comes within 0.02 eV of its bottom at Γ too.", "Two bands meet at the valence top, to within 5 meV."]}, "run_times": {"this_property": ["Our DFT code, r²SCAN+rVV10 single point with band energies, 5 runs (8 atoms, 48 k-points): from 4 s (bands at 75 k-points) to 8 s (bands at 320 k-points) on 16 vCPUs, summing to 29 s.", "BoltzTraP2, band interpolation and Boltzmann transport (8 atoms, 6 bands, 582 irreducible k-points): 6 s on 4 vCPUs (Intel Xeon).", "Together these used 8.1 vCPU-minutes."]}}